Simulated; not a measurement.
{"formula": "Hf2ZrRhAu2Al3", "space_group": "Amm2", "property": "electric field gradients and quadrupole couplings", "method": {"name": "r²SCAN", "program": "dft", "known_error": "These runs use's own PAW data, which differ from the ground state's."}, "notes": ["The gradients are for atoms at rest. Vzz is the tensor's principal value of largest size. A coupling is the size of eQVzz/h, for the isotope's tabulated quadrupole moment Q (Stone, IAEA, INDC(NDS)-0833, 2021). A site's number counts its element's sites in the structure's order.", "Spin–orbit coupling is left out, which can move the gradients at and beside Hf and Au. In our tests it moved some heavy elements' by next to nothing, and Bi's in Bi₂Se₃ by over half."], "caution": "Some of these results are doubtful; see the notes after them.", "structure": {"cell": {"a": 4.11, "b": 11.663, "c": 6.689}, "sites": [["Hf", "4d", 0, 0.2047, 0], ["Zr", "2a", 0, 0, 0.3835], ["Rh", "2a", 0, 0, 0.8001], ["Au", "4e", 0.5, 0.1686, 0.2945], ["Al", "2b", 0.5, 0, 0.0362], ["Al", "4e", 0.5, 0.1192, 0.6749]], "relaxed_in": "r²SCAN", "starting_structure": "a calculated one from the Open Quantum Materials Database"}, "values": {"sites": {"Hf": {"Vzz_1e21_V_per_m2": -12.8, "asymmetry": 0.6, "isotope": "177Hf", "quadrupole_coupling_size_MHz": 1042, "highest_NQR_line_MHz": 215}, "Zr": {"Vzz_1e21_V_per_m2": -5.39, "asymmetry": 0.72, "isotope": "91Zr", "quadrupole_coupling_size_MHz": 22.9, "highest_NQR_line_MHz": 6.35}, "Rh": {"Vzz_1e21_V_per_m2": -6.03, "asymmetry": 0.05}, "Au": {"Vzz_1e21_V_per_m2": -12.9, "asymmetry": 0.21, "Vzz_axis": "along a", "isotope": "197Au", "quadrupole_coupling_size_MHz": 171, "highest_NQR_line_MHz": 86.1}, "Al1": {"Vzz_1e21_V_per_m2": -1.44, "asymmetry": 0.09, "isotope": "27Al", "quadrupole_coupling_size_MHz": 5.11, "highest_NQR_line_MHz": 1.53}, "Al2": {"Vzz_1e21_V_per_m2": -1.14, "asymmetry": 0.45, "isotope": "27Al", "quadrupole_coupling_size_MHz": 4.04, "highest_NQR_line_MHz": 1.17}}}, "ground_state": {"method": "r²SCAN", "program": "dft", "energy_above_hull_meV_per_atom": 0, "magnetic_order": "none"}, "notes_on_the_results": {"notes": ["By Löwdin's projections in the DFT code, Au's d orbitals hold 9.43 electrons, and dxy + dx²−y² − (dxz + dyz)/2 − dz² is +0.01, with z along the axis of Vzz. These counts move charge from anions to cations, so they compare only between sites with like neighbours, and to about 0.03 electron. A positive imbalance makes Vzz more positive, but uneven p orbitals, which aren't counted, often outweigh it.", "The gradient at Au is less sure than the known error says. Those of linear gold(I) were 11 to 38% too small, and those of square-planar gold(III) up to 1.9 mm/s off, most of all where the measured one is near zero.", "At Hf, Zr, Rh, Al1 and Al2, a coarser mesh of k-points may change the gradient by up to a quarter, or by 0.04 × 10²¹ V/m² where it is small."]}, "run_times": {"this_property": ["r²SCAN single point with electric field gradients (9 atoms, 2,448 k-points): 4.7 min on 4 vCPUs (Intel Xeon).", "r²SCAN single point with electric field gradients on a coarser k-mesh as a check (9 atoms, 1,152 k-points): 72 s on 4 vCPUs (Intel Xeon).", "r²SCAN single point (9 atoms, 540 k-points): 51 s on 4 vCPUs (AMD EPYC).", "Together these used 27 vCPU-minutes."]}}